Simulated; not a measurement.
{"formula": "MnSnVF6", "space_group": "P-31c", "property": "phonon spectrum", "method": {"name": "harmonic phonons by finite displacements in r²SCAN+U", "program": "Our DFT code for the forces and phonopy 4.13 for the interpolation, with our own scripts for the force constants and sums", "known_error": "In our tests of r²SCAN, 11 of 136 crystals with a measured structure had an imaginary mode, and in 7 crystals whose lowest mode was at 20i to 73i cm⁻¹, VASP's lay within 9 cm⁻¹ of it."}, "notes": ["The force constants are from frozen waves at 4 distinct wavevectors, on a superlattice that is at least 11 Å across.", "The LO–TO splitting is from Born charges and ε∞ found by perturbation theory in our DFT code with PBEsol+U, on the crystal as relaxed in PBEsol+U, with a U of 3.9 eV on Mn and 2.4 eV on V, so the longitudinal modes and the highest frequency are less sure than the rest.", "The zone's boundary is listed only where a wave doubles the cell.", "The forces are those of its calculated ferrimagnetic order at 0 K.", "The dispersion's lines are in the reciprocal axes of the conventional cell, and run from Γ up to the wave that doubles the primitive cell. A point with * is interpolated, which is least sure for the lowest branches, and can make a real mode imaginary. At ζ = 0 the longitudinal modes have their shift for that direction.", "A negative frequency is an imaginary one.", "The values leave out spin–orbit coupling.", "The remaining notes are on the crystal's structure and ground state.", "In our tests on five chlorides and bromides, the gap in r²SCAN with a U was up to 1.5 eV too narrow. We have tested no fluoride, whose gap may be several eV too narrow.", "r²SCAN+U can choose the wrong magnetic order, or give one to a crystal that really has none."], "caution": "Some of these results are doubtful; see the notes after them.", "values": {"has_imaginary_modes": true, "most_imaginary_frequency_cm-1": -40, "most_imaginary_at": "M", "highest_frequency_cm-1": 469, "optical_frequencies_at_gamma_cm-1": [36, 77, 77, 81, 81, 86, 100, 100, 105, 105, 105, 123, 125, 125, 130, 136, 137, 158, 158, 174, 174, 180, 180, 193, 202, 202, 205, 220, 220, 256, 256, 288, 288, 292, 314, 314, 321, 321, 323, 335, 335, 363, 370, 370, 372, 375, 389, 389, 409, 420, 468], "frequencies_at_zone_boundary_cm-1": {"M": [-40, -4, 48, 56, 58, 67, 72, 72, 76, 82, 89, 92, 95, 98, 123, 123, 129, 130, 136, 142, 149, 169, 170, 179, 181, 181, 198, 206, 206, 220, 226, 239, 266, 268, 270, 281, 309, 312, 314, 316, 325, 332, 338, 350, 358, 361, 375, 382, 387, 400, 410, 417, 421, 457], "L": [32, 32, 51, 51, 57, 57, 75, 75, 84, 84, 92, 92, 106, 106, 119, 119, 132, 132, 142, 142, 152, 152, 159, 159, 182, 182, 206, 206, 212, 212, 242, 242, 255, 255, 284, 284, 305, 305, 316, 316, 331, 331, 334, 334, 363, 363, 381, 381, 393, 393, 413, 413, 440, 440], "A": [42, 42, 42, 42, 55, 55, 91, 91, 101, 101, 101, 101, 113, 113, 113, 113, 129, 129, 162, 162, 166, 166, 166, 166, 190, 190, 190, 190, 207, 207, 235, 235, 235, 235, 303, 303, 303, 303, 323, 323, 328, 328, 328, 328, 374, 374, 381, 381, 381, 381, 414, 414, 467, 467]}, "dispersion_cm-1": {"(ζ, 0, 0)": {"ζ = 0": [0, 0, 0, 36, 77, 79, 81, 81, 86, 100, 103, 105, 105, 123, 125, 125, 130, 136, 137, 141, 158, 163, 174, 174, 180, 191, 193, 202, 205, 220, 220, 220, 256, 256, 288, 292, 298, 314, 321, 321, 323, 326, 335, 335, 363, 370, 372, 375, 389, 389, 409, 420, 465, 468], "ζ = 1/4*": [-19, 38, 52, 63, 66, 69, 78, 79, 83, 93, 96, 102, 106, 111, 113, 122, 126, 128, 137, 146, 157, 164, 165, 174, 182, 189, 196, 199, 206, 217, 230, 241, 245, 248, 284, 287, 305, 312, 315, 317, 326, 327, 335, 339, 364, 365, 380, 381, 383, 395, 416, 422, 441, 461], "ζ = 1/2": [-40, -4, 48, 56, 58, 67, 72, 72, 76, 82, 89, 92, 95, 98, 123, 123, 129, 130, 136, 142, 149, 169, 170, 179, 181, 181, 198, 206, 206, 220, 226, 239, 266, 268, 270, 281, 309, 312, 314, 316, 325, 332, 338, 350, 358, 361, 375, 382, 387, 400, 410, 417, 421, 457]}, "(ζ, ζ, 0)": {"ζ = 0": [0, 0, 0, 36, 77, 79, 81, 81, 86, 100, 103, 105, 105, 123, 125, 125, 130, 136, 137, 141, 158, 163, 174, 174, 180, 191, 193, 202, 205, 220, 220, 220, 256, 256, 288, 292, 298, 314, 321, 321, 323, 326, 335, 335, 363, 370, 372, 375, 389, 389, 409, 420, 465, 468], "ζ = 1/3*": [58, 58, 60, 65, 65, 65, 72, 72, 76, 76, 85, 87, 95, 97, 111, 122, 122, 134, 134, 143, 143, 162, 162, 178, 183, 183, 195, 195, 218, 220, 234, 248, 248, 273, 284, 284, 301, 302, 312, 312, 328, 328, 343, 352, 352, 364, 372, 372, 401, 401, 413, 422, 422, 442], "ζ = 1/2": [-40, -4, 48, 56, 58, 67, 72, 72, 76, 82, 89, 92, 95, 98, 123, 123, 129, 130, 136, 142, 149, 169, 170, 179, 181, 181, 198, 206, 206, 220, 226, 239, 266, 268, 270, 281, 309, 312, 314, 316, 325, 332, 338, 350, 358, 361, 375, 382, 387, 400, 410, 417, 421, 457]}, "(0, 0, ζ)": {"ζ = 0": [0, 0, 0, 42, 77, 77, 81, 81, 86, 100, 100, 105, 105, 123, 125, 125, 130, 135, 137, 158, 158, 174, 174, 180, 180, 191, 193, 202, 202, 205, 220, 220, 256, 256, 288, 288, 314, 314, 321, 321, 323, 323, 335, 335, 370, 370, 372, 375, 389, 389, 409, 420, 458, 468], "ζ = 1/4*": [21, 21, 31, 59, 61, 61, 76, 94, 94, 101, 101, 106, 106, 117, 121, 121, 126, 133, 145, 161, 161, 171, 171, 178, 183, 183, 198, 198, 202, 207, 225, 225, 249, 249, 294, 294, 310, 310, 323, 323, 323, 323, 332, 332, 373, 374, 374, 375, 386, 386, 411, 418, 462, 469], "ζ = 1/2": [42, 42, 42, 42, 55, 55, 91, 91, 101, 101, 101, 101, 113, 113, 113, 113, 129, 129, 162, 162, 166, 166, 166, 166, 190, 190, 190, 190, 207, 207, 235, 235, 235, 235, 303, 303, 303, 303, 323, 323, 328, 328, 328, 328, 374, 374, 381, 381, 381, 381, 414, 414, 467, 467]}}, "density_of_states": {"bin_width_cm-1": 25, "percent_of_modes": [1, 3, 8, 10, 7, 8, 6, 7, 6, 4, 3, 4, 8, 6, 5, 5, 5, 2, 1], "percent_imaginary": 0.4}, "mean_frequency_cm-1": null, "zero_point_energy_meV_per_atom": null, "vibrational_entropy_J_per_K_mol_atoms": null, "isochoric_heat_capacity_J_per_K_mol_atoms": null}, "structure": {"cell": {"a": 5.51, "c": 10.173}, "sites": [["Mn", "2c", "1/3", "2/3", 0.25], ["Sn", "2b", 0, 0, 0], ["V", "2d", "2/3", "1/3", 0.25], ["F", "12i", 0.0049, 0.3569, 0.6395]], "relaxed_in": "r²SCAN+U (U = 1.7 eV on Mn and 1 eV on V)", "starting_structure": "a calculated one from the Alexandria database"}, "ground_state": {"method": "r²SCAN+U", "program": "our DFT code", "energy_above_hull_meV_per_atom": 84, "magnetic_order": "ferrimagnetic", "kind_of_order_is_decided_in_this_method": false}, "notes_on_the_results": {"notes": ["There are imaginary modes at 1 of the 4 wavevectors that were calculated. The lowest calculated mode is 40i cm⁻¹ at M. It has 52% of its kinetic energy on F, 20% on Mn, 16% on Sn and 13% on V. F moves furthest. So the crystal would distort at 0 K, unless zero-point motion prevents it. Heat can make such a structure stable, which harmonic phonons can't show.", "The optical frequencies at Γ are without the shift of the longitudinal modes, which takes none above the highest.", "The sums over the modes don't count as values, since they need every mode to be real. With every imaginary mode, which is 0.4% of all, taken as a real one of the same size, the sums over the zone give a mean frequency of 218 cm⁻¹, a zero-point energy of 40.5 meV per atom, and at 298 K an entropy of 30.3 and a heat capacity of 22.3 J/(K·mol of atoms).", "The remaining notes are on the crystal's structure and ground state.", "The magnetic order is undecided, since the lowest states are too close to rank with confidence.", "The gap depends on the order: in r²SCAN+U and on the same k-points, another state, with opposed spins and no net moment, has a gap that is 0.11 eV wider."]}, "run_times": {"this_property": ["Our DFT code, r²SCAN+U single point, 48 runs (spin-polarised): from 13 s (18 atoms, 144 k-points) to 2.2 min (36 atoms, 72 k-points) on 16 vCPUs (AMD EPYC), summing to 58 min.", "Our DFT code, PBEsol+U single point, 2 runs (18 atoms, spin-polarised): 11 s (48 k-points) and 20 s (196 k-points) on 4 vCPUs (AMD EPYC).", "Our DFT code, PBEsol+U relaxation (18 atoms, 48 k-points, spin-polarised, 6 steps): 11 s on 16 vCPUs (AMD EPYC).", "Our DFT code, PBEsol+U single point with band energies, 3 runs (18 atoms, 196 k-points, spin-polarised): from 10 s (bands at 15 k-points) to 14 s (bands at 21 k-points) on 16 vCPUs (AMD EPYC), summing to 38 s.", "Our DFT code, PBEsol+U DFPT permittivity and Born charges with their ground state (18 atoms, 75 k-points, further k-points of its own for the field's response, spin-polarised): 33 s on 16 vCPUs (AMD EPYC).", "phonopy, phonon spectrum and thermal properties from given force constants (18 atoms): 6 s on 4 vCPUs (AMD EPYC).", "phonopy, phonon density of states from given force constants (18 atoms): 4 s on 4 vCPUs (AMD EPYC).", "phonopy, phonon dispersion from given force constants (18 atoms): 1 s on 4 vCPUs (AMD EPYC).", "Together these used 16 vCPU-hours."]}}